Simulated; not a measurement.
{"formula": "Li2Ni(CO3)2", "space_group": "P2_1/c", "property": "electric field gradients and quadrupole couplings", "method": {"name": "r²SCAN+U (U = 2.4 eV on Ni)", "program": "our DFT code", "known_error": "In our tests on 74 crystals, none a known magnet or with a U, 83 quadrupole couplings lay typically 10% from the measured ones, but small ones can be far off, and in four salts with nearly degenerate d orbitals Fe's Mössbauer splittings were mostly 1.6 to 3 times too large."}, "notes": ["The gradients are for atoms at rest. Vzz is the tensor's principal value of largest size. A coupling is the size of eQVzz/h, for the isotope's tabulated quadrupole moment Q (Stone, IAEA, INDC(NDS)-0833, 2021). A site's number counts its element's sites in the structure's order.", "The gradient at Ni is less sure than the known error says. In our repeats of gradients over 0.3 × 10²¹ V/m² that passed our other checks, our DFT code's and VASP's sizes differed by over a quarter at 17 of 48 sites of Ni and 12 of 44 of Ir, against 4% of all others.", "The gradients are those of the magnetic state, whose order, uneven filling of the orbitals or slight distortion can give a site a gradient or an asymmetry that the structure's symmetry forbids. Where it makes a site's atoms differ, the largest is given. An NQR line leaves out the hyperfine field of that order, which would split it.", "The remaining notes are on the crystal's structure and ground state.", "In our tests on oxides of divalent Mn or Ni, the gap in r²SCAN with a U was mostly too narrow, by up to 1.8 eV.", "r²SCAN+U can choose the wrong magnetic order, or give one to a crystal that really has none."], "caution": "Some of these results are doubtful; see the notes after them.", "values": {"sites": {"Li": {"Vzz_1e21_V_per_m2": 0.118, "asymmetry": 0.72, "Vzz_axis": "at 83° to its shortest bond (to O)", "isotope": "7Li", "quadrupole_coupling_size_MHz": 0.114, "highest_NQR_line_MHz": 0.062}, "Ni": {"Vzz_1e21_V_per_m2": -0.94, "asymmetry": 0.84, "isotope": "61Ni", "quadrupole_coupling_size_MHz": 3.69, "highest_NQR_line_MHz": 2.05}, "C": {"Vzz_1e21_V_per_m2": 3.06, "asymmetry": 0.08}, "O1": {"Vzz_1e21_V_per_m2": 11.0, "asymmetry": 0.57, "isotope": "17O", "quadrupole_coupling_size_MHz": 6.78, "highest_NQR_line_MHz": 1.93}, "O2": {"Vzz_1e21_V_per_m2": -12.7, "asymmetry": 0.92, "isotope": "17O", "quadrupole_coupling_size_MHz": 7.89, "highest_NQR_line_MHz": 2.11}, "O3": {"Vzz_1e21_V_per_m2": 11.1, "asymmetry": 0.66, "isotope": "17O", "quadrupole_coupling_size_MHz": 6.88, "highest_NQR_line_MHz": 1.93}}}, "structure": {"cell": {"a": 5.044, "b": 7.728, "c": 6.125, "beta": 112.79}, "sites": [["Li", "4e", 0.3563, 0.0524, 0.662], ["Ni", "2a", 0, 0, 0], ["C", "4e", 0.1531, 0.7377, 0.8674], ["O", "4e", 0.088, 0.2452, 0.6073], ["O", "4e", 0.256, 0.5911, 0.8363], ["O", "4e", 0.2904, 0.6199, 0.3835]], "relaxed_in": "r²SCAN+U (U = 2.4 eV on Ni)", "starting_structure": "a calculated one from the Materials Project"}, "ground_state": {"method": "r²SCAN+U", "program": "our DFT code", "energy_above_hull_meV_per_atom": 55, "magnetic_order": "ferromagnetic", "kind_of_order_is_decided_in_this_method": false}, "notes_on_the_results": {"notes": ["Where the asymmetry is near 1, Vzz's sign and axis say little.", "The remaining notes are on the crystal's structure and ground state.", "The crystal's relaxation began in space group P1 with 22 atoms in the primitive cell, and ended within 0.03 Å of the higher symmetry of space group P2_1/c.", "The magnetic order is undecided, since the lowest states are too close to rank with confidence."]}, "run_times": {"this_property": ["Our DFT code, r²SCAN+U single point with electric field gradients (22 atoms, 192 k-points, spin-polarised): 44 s on 16 vCPUs (Intel Xeon)."]}}